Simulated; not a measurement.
{"formula": "LiBaCrF6", "space_group": "P2_1/c", "property": "band gap and magnetic moments under pressure", "method": {"name": "r²SCAN+U (U = 1 eV on Cr), from cells of slightly less and more volume with the shape and atoms relaxed, at 0 K", "program": "dft", "known_error": "In our tests of r²SCAN on nine mostly stiff crystals without moments, the gap's dE/d ln V was on average 1.0 eV from the measured one and its dE/dP 7 meV per GPa, though a soft crystal's error per GPa can be many times that, and those tests say nothing of a magnet's slopes."}, "notes": ["The remaining notes are on the crystal's structure and ground state.", "In our tests on five chlorides and bromides, the gap in r²SCAN with a U was up to 1.5 eV too narrow. We have tested no fluoride, whose gap may be several eV too narrow.", "r²SCAN+U can choose the wrong magnetic order, or give one to a crystal that really has none."], "caution": "The crystal's structure or ground state is in some doubt; see the notes after the results.", "structure": {"cell": {"a": 5.379, "b": 10.381, "c": 8.618, "beta": 91.04}, "sites": [["Li", "4e", 0.2403, 0.0899, 0.1791], ["Ba", "4e", 0.3021, 0.6862, 0.0029], ["Cr", "4e", 0.2393, 0.0876, 0.7685], ["F", "4e", 0.077, 0.6598, 0.6941], ["F", "4e", 0.1032, 0.5826, 0.2922], ["F", "4e", 0.1649, 0.0921, 0.5504], ["F", "4e", 0.3398, 0.104, 0.979], ["F", "4e", 0.3971, 0.2476, 0.242], ["F", "4e", 0.4605, 0.5053, 0.7989]], "relaxed_in": "r²SCAN+U (U = 1 eV on Cr)", "starting_structure": "a calculated one from the Materials Project"}, "values": {"gap_slope_with_pressure_meV_per_GPa": null, "gap_slope_with_log_volume_eV": null, "least_direct_gap_slope_with_log_volume_eV": null, "log_moment_slope_with_log_volume": null, "hydrostatic_bulk_modulus_GPa": null}, "ground_state": {"method": "r²SCAN+U", "program": "dft", "energy_above_hull_meV_per_atom": 3, "band_gap_eV": 4.14, "magnetic_order": "ferromagnetic", "kind_of_order_is_decided_in_this_method": false}, "notes_on_the_results": {"notes": ["Under pressure the structure rearranges, with atoms moving by up to 0.13 Å, so the numbers that follow may be far off, and don't count as results. With 2% less and more volume (steps of 0.02 in ln V), and the shape and atoms relaxed, in the same magnetic order, the pressure changes by +0.71 and −0.63 GPa, which is a bulk modulus of 33.5 GPa. Each 1% of volume changes a by −0.21%, b by 0.82% and c by 0.39%, and the angles too. The r²SCAN+U gap changes by −23 meV when squeezed and by +20 meV when stretched, so dE/d ln V is 1.07 eV and dE/dP is −31.9 meV per GPa. The least direct gap changes by −27 meV when squeezed and by +26 meV when stretched, so its dE/d ln V is 1.33 eV and its dE/dP is −39.7 meV per GPa. The integral of the spin density's size, which is 0.35 μB per atom, changes by −0.02% when squeezed and by +0.02% when stretched, so d ln m/d ln V is 0.01. The net moment doesn't change.", "The remaining notes are on the crystal's structure and ground state.", "The magnetic order is undecided, since the lowest states are too close to rank with confidence.", "The gap depends on the order: in r²SCAN+U and on the same k-points, another state, with opposed spins and no net moment, has a gap that is 0.10 eV wider."]}, "run_times": {"this_property": ["r²SCAN+U relaxation in a fixed cell, 9 runs (36 atoms, 84 k-points, spin-polarised): from 60 s to 96 s (both of those: 4 steps) on 16 vCPUs, summing to 11 min.", "r²SCAN+U single point with band energies, 3 runs (36 atoms, 84 k-points, spin-polarised): from 52 s (bands at 71 k-points) to 57 s (bands at 69 k-points) on 16 vCPUs (AMD EPYC), summing to 2.7 min.", "Together these used 3.8 vCPU-hours."]}}